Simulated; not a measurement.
{"formula": "MoSe2", "space_group": "P6_3/mmc", "property": "a dopant's or impurity's charge states, levels and formation energy", "of": {"defect": "Co on Mo's site"}, "series": ["Guests on Mo's site in MoSe2 (P6_3/mmc)", "Co on Mo's site in different crystals"], "results": {"r²SCAN+rVV10": {"method": {"name": "r²SCAN+rVV10 supercell at one k-point, searched from several starting structures in PBEsol, corrected for its size, and set against HSE06's band edges, with the energies of the states that are stable or nearly so from a larger supercell of 114 atoms at four k-points", "program": "VASP 6.6.1 for the supercells and the alignment of the band edges, and our DFT code for the host's permittivities, gap in HSE06 and competing phases, with our own scripts for the search, the relaxations and the size correction", "known_error": "As it's run here, against 45 measured levels of 3d metals on a site (19 in Si or Ge), this method was 0.21 eV off on average, or 17% of the gap (101% at worst), and mostly too high, where guessing mid-gap is 24% off. Any that it didn't find in the gap (8) count as at its edge. That missed our pass mark, since it often mistook the change from one guest to another. As it's run here, 30 levels of 3d metals were 0.19 eV from measured ones on average, or 22% of their mean depth, and mostly too high. Any that it didn't find in the gap (1) count as at its edge. The tests of the method as it's run here weren't blind: the calculation, and our rules for which values count, were refined after results on those cases had been seen, though nothing was fitted to them. With earlier builds and no larger supercell, a blind test passed our mark on 28 levels of Ti to Cu, nearly all in tetrahedral semiconductors, whose depths were 0.18 eV from measured ones on average (21% of the mean depth), though both in gaps of over 3.5 eV were 0.8 eV too high. Formation energies were checked only for 8 interstitial 3d metals in Si, and were 0.43 eV (16%) from measured ones on average, and mostly too low.", "formation_energies": "They are VASP's, all raised by 0.03 eV, which is our DFT code's difference from it on single points at a charge of −1, each with its own elements. That is because VASP's PAW files here are lighter."}, "values": {"host_band_gap_in_HSE06_eV": 1.39, "stable_charges": [1, 0, -1, -2], "transition_levels": [{"charges": "+1/0", "above_valence_band_eV": 0.3, "below_conduction_band_eV": 1.09}, {"charges": "0/-1", "above_valence_band_eV": 0.65, "below_conduction_band_eV": 0.74}, {"charges": "-1/-2", "above_valence_band_eV": 1.0, "below_conduction_band_eV": 0.39}], "formation_energy_with_fermi_level_at_valence_band_top_eV": {"+2": 2.3, "+1": 2.1, "0": 2.4, "-1": 3.05, "-2": 4.05, "-3": 5.94}, "formation_energy_with_fermi_level_in_mid_gap_eV": 2.35, "growth_for_these_energies": {"favours_the_defect": "most", "chemical_potentials_from_elements_at_0_K_eV": {"Co": -0.26, "Mo": -1.39}, "in_equilibrium_with": ["solid CoSe₂ from the Materials Project"]}}, "bader_charges": {"method": "Bader's partition of r²SCAN+rVV10's density in our DFT code, on VASP's structures and spins, in units of e. They are usually much smaller than formal charges.", "by_the_cell's_charge": {"+1": {"guest": 0.47, "atom_that_it_replaces": 1.07, "nearest_neighbours": [{"element": "Se", "count": 6, "mean_charge": -0.39, "in_the_perfect_crystal": -0.53}]}, "0": {"guest": 0.48, "atom_that_it_replaces": 1.07, "nearest_neighbours": [{"element": "Se", "count": 6, "mean_charge": -0.43, "in_the_perfect_crystal": -0.53}]}, "−1": {"guest": 0.64, "atom_that_it_replaces": 1.07, "nearest_neighbours": [{"element": "Se", "count": 6, "mean_charge": -0.52, "in_the_perfect_crystal": -0.53}]}, "−2": {"guest": 0.74, "atom_that_it_replaces": 1.07, "nearest_neighbours": [{"element": "Se", "count": 6, "mean_charge": -0.6, "in_the_perfect_crystal": -0.53}]}}}, "second_code": {"method": "Our DFT code repeated the stable states in r²SCAN+rVV10 as single points on VASP's structures and spins, with its own PAW files and its own energies of the elements. It then searched each for a lower electronic state, with the spin free and the atoms held. The structures, the band edges, any change in a larger supercell and any hydrogen-like estimate are taken from the first calculation, so those aren't checked.", "levels_above_valence_band": {"(+1/0)": {"VASP_eV": 0.3, "dft_eV": 0.31, "difference_as_percent_of_the_gap": 0.4}, "(0/−1)": {"VASP_eV": 0.65, "dft_eV": 0.66, "difference_as_percent_of_the_gap": 0.5}, "(−1/−2)": {"VASP_eV": 1.0, "dft_eV": 1.01, "difference_as_percent_of_the_gap": 0.6}}, "formation_energy_from_the_elements_in_mid_gap": {"VASP_eV": 3.46, "dft_eV": 3.48, "difference_as_percent": 0.7}, "search_by_charge": {"+1": "It found no state more than 0.05 eV lower.", "0": "It found no state more than 0.05 eV lower.", "−1": "It found no state more than 0.05 eV lower.", "−2": "It found no state more than 0.05 eV lower."}}, "g0w0": {"method": "Our DFT code ran G₀W₀ from r²SCAN, without spin–orbit coupling, on the host's own cell, with a k-mesh of 5×5×2, and on the defect's closed shells, with the supercell's 54 sites and one k-point. A closed shell's quasiparticle gives the level with the atoms held, and our own code corrects that for the cell's size, taking its charge as a point. It also adds the change that treating the layers as dielectric slabs makes to r²SCAN+rVV10's level in that cell. VASP's energy of the relaxation that follows is added where an electron leaves, and subtracted where one arrives. A level that takes several electrons at once is the mean of its steps. These levels weren't converged in the cell's size or checked against measurements, and a d or f level can depend strongly on the functional from which G₀W₀ starts.", "host's_gap_eV": 1.3, "levels": {"(+1/0)": {"r²SCAN+rVV10's_level_as_percent_of_HSE06's_gap": 22, "G₀W₀'s_level_above_its_valence_band_eV": 0.22, "as_percent_of_its_gap": 17, "steps": [{"from_charge": 1, "to_charge": 0, "G₀W₀'s_level_with_the_atoms_held_eV": 0.37, "r²SCAN+rVV10's_relaxation_energy_eV": 0.03, "change_in_a_larger_supercell_eV": -0.11}]}}}}, "HSE06": {"method": {"name": "HSE06 supercell at one k-point, with the atoms relaxed from where r²SCAN+rVV10 left them after a search in PBEsol, and also from where the other hybrid did, and corrected for its size, with r²SCAN+rVV10's changes of energy in a larger supercell of 114 atoms at four k-points", "program": "Our DFT code, after the semilocal runs in VASP 6.6.1, with our own scripts for the search, the relaxations and the size correction", "known_error": "As it's run here, against 45 measured levels of 3d metals on a site (19 in Si or Ge), this method was 0.18 eV off on average, or 16% of the gap (101% at worst), where guessing mid-gap is 24% off. Any that it didn't find in the gap (7) count as at its edge. That missed our pass mark, since it often mistook the change from one guest to another. As it's run here, 30 levels of 3d metals were 0.18 eV from measured ones on average, or 21% of their mean depth. Any that it didn't find in the gap (5) count as at its edge. The tests of the method as it's run here weren't blind: the calculation, and our rules for which values count, were refined after results on those cases had been seen, though nothing was fitted to them."}, "values": {"host_band_gap_eV": 1.41, "stable_charges": [1, 0, -1, -2], "transition_levels": [{"charges": "+1/0", "above_valence_band_eV": 0.09, "below_conduction_band_eV": 1.32}, {"charges": "0/-1", "above_valence_band_eV": 0.49, "below_conduction_band_eV": 0.92}, {"charges": "-1/-2", "above_valence_band_eV": 0.77, "below_conduction_band_eV": 0.65}], "capture_of_a_carrier": {"check_of_the_relaxation_energy": {"method": "r²SCAN+rVV10 in VASP, on its own structures, corrected for each cell's size", "in_the_first_supercell_at_one_k_point_eV": 0.1, "in_114_atoms_with_four_k_points_eV": 0.12}, "charge_before": -2, "captures": "hole", "zero_phonon_line_eV": 0.77, "relaxation_energy_eV": 0.13, "mean_phonon_energy_meV": 22, "huang_rhys_factor": 6.1, "classical_barrier_to_nonradiative_capture_eV": 0.75, "emission_peak_if_radiative_eV": 0.63, "emission_width_at_300_K_eV": 0.2}}}, "DD-RSH-CAM": {"method": {"name": "DD-RSH-CAM supercell at one k-point, with the atoms relaxed from where r²SCAN+rVV10 left them after a search in PBEsol, and also from where the other hybrid did, and corrected for its size, with r²SCAN+rVV10's changes of energy in a larger supercell of 114 atoms at four k-points", "program": "Our DFT code, after the semilocal runs in VASP 6.6.1, with our own scripts for the search, the relaxations and the size correction", "known_error": "As it's run here, against 42 measured levels of 3d metals on a site (19 in Si or Ge), this method was 0.23 eV off on average, or 19% of the gap (89% at worst), where guessing mid-gap is 24% off. Any that it didn't find in the gap (7) count as at its edge. That missed our pass mark, since it often mistook the change from one guest to another. It gave no value for 3 more. As it's run here, 27 levels of 3d metals were 0.44 eV from measured ones on average, or 51% of their mean depth. We count that as a miss. Any that it didn't find in the gap (7) count as at its edge. It gave no value for 3 more, which may be the harder ones. The tests of the method as it's run here weren't blind: the calculation, and our rules for which values count, were refined after results on those cases had been seen, though nothing was fitted to them."}, "values": {"host_band_gap_eV": 1.38, "stable_charges": [0, -1, -2, -3], "transition_levels": [{"charges": "0/-1", "above_valence_band_eV": 0.39, "below_conduction_band_eV": 1.0}, {"charges": "-1/-2", "above_valence_band_eV": 0.67, "below_conduction_band_eV": 0.71}, {"charges": "-2/-3", "above_valence_band_eV": 1.36, "below_conduction_band_eV": 0.03}], "capture_of_a_carrier": {"check_of_the_relaxation_energy": {"method": "r²SCAN+rVV10 in VASP, on its own structures, corrected for each cell's size", "in_the_first_supercell_at_one_k_point_eV": 0.11, "in_114_atoms_with_four_k_points_eV": 0.14}, "charge_before": -1, "captures": "electron", "zero_phonon_line_eV": 0.71, "relaxation_energy_eV": 0.03, "mean_phonon_energy_meV": null, "huang_rhys_factor": null, "classical_barrier_to_nonradiative_capture_eV": null, "emission_peak_if_radiative_eV": 0.68, "emission_width_at_300_K_eV": 0.1}}}}, "formation_energy_from_the_elements_in_mid_gap": {"about": "The guest comes from its element at 0 K, and any atom that it replaces returns to its own, so no compound limits their chemical potentials. The Fermi level is in the middle of HSE06's gap, and each method has its own lowest charge there. The elements have r²SCAN's structures and magnetic orders in each method, but for weak moments and moves worth under 0.05 eV, and any change that r²SCAN found in a larger supercell is added in each. Unless it's noted otherwise, the r²SCAN and rev-vdW-DF2 values are VASP's, shifted by our DFT code's difference from it on single points in r²SCAN. The HSE06 value comes from the same code and supercells as its levels, with no dispersion forces. The rev-vdW-DF2 value comes from single points in VASP on r²SCAN's structures and spins, at each charge within 0.5 eV of the lowest in r²SCAN. HSE06's and rev-vdW-DF2's formation energies haven't been checked against measurements. The charge in mid-gap is −1 in r²SCAN+rVV10, −1 in HSE06, 0 in rev-vdW-DF2. HSE06's value rests on elemental Co and Mo, and a hybrid is poorly suited to a magnetic metal.", "r²SCAN+rVV10": {"program": "VASP, shifted towards our DFT code", "charge": -1, "energy_eV": 3.48}, "HSE06": {"program": "our DFT code", "charge": -1, "energy_eV": 3.36, "by_charge_with_fermi_level_at_valence_band_top_eV": {"+1": 3.48, "0": 3.57, "−1": 4.07, "−2": 4.83}}, "rev-vdW-DF2": {"program": "VASP, shifted towards our DFT code", "charge": 0, "energy_eV": 3.19}, "agreement": {"on_the_sign": "they agree", "spread_eV": 0.29, "spread_as_percent_of_the_mean_size": 9}}, "explaining_quantities": {"about": "These are for the first supercell, and the charges that came out stable, except those whose energy is only an estimate. Each functional relaxes from the last one's structure, and stops once it's predicted to gain under 8 meV more (16 in r²SCAN, after its first step), so distances may be a few hundredths of an Å off its own minimum, or still the last one's. One k-point can split bonds that should be equal, by as much as 6% for a soft centre in a narrow gap, and so a splitting of that size doesn't show a real distortion. A guest's move off its site may be false too. Orbitals are Kohn–Sham ones at the supercell's one k-point, which misses the band edges, and count from that functional's own valence-band top with no correction for the cell's charge, so they aren't transition levels. The nearest atoms needn't all be bonded.", "host_band_edges_on_r²SCAN+rVV10's_structure_with_the_mean_potentials_aligned": {"r²SCAN+rVV10": {"valence_band_top_eV": 0.0, "conduction_band_bottom_eV": 0.98}, "HSE06": {"valence_band_top_eV": -0.24, "conduction_band_bottom_eV": 1.15}}, "host_static_permittivity_in_r²SCAN_principal_values": [6.8, 16.4, 16.4], "r²SCAN+rVV10": {"moments_and_shares": "within VASP's atomic spheres", "nearest_atoms_of_the_replaced_atom_Å": {"Se": [2.52, 2.52, 2.53, 2.53, 2.53, 2.53]}, "by_charge": {"+1": {"no_atom_moved_in_this_functional": true, "nearest_atoms_Å": {"Se": [2.36, 2.36, 2.42, 2.42, 2.42, 2.42]}, "guest_off_its_site_Å": 0.22, "largest_move_of_a_host_atom_Å": 0.23, "the_cell's_moment_μB": 0, "highest_filled_orbital": {"eV": -0.23, "percent_on_the_guest": 6}, "lowest_empty_orbital": {"eV": 0.12, "percent_on_the_guest": 15}}, "0": {"no_atom_moved_in_this_functional": true, "nearest_atoms_Å": {"Se": [2.36, 2.36, 2.41, 2.41, 2.42, 2.42]}, "guest_off_its_site_Å": 0.24, "largest_move_of_a_host_atom_Å": 0.25, "the_cell's_moment_μB": 1, "moment_on_the_guest_μB": 0.22, "highest_filled_orbital": {"eV": 0.24, "percent_on_the_guest": 14}, "lowest_empty_orbital": {"eV": 0.6, "percent_on_the_guest": 18}}, "-1": {"no_atom_moved_in_this_functional": true, "nearest_atoms_Å": {"Se": [2.37, 2.37, 2.48, 2.48, 2.53, 2.53]}, "guest_off_its_site_Å": 0.06, "largest_move_of_a_host_atom_Å": 0.12, "the_cell's_moment_μB": 4, "moment_on_the_guest_μB": 1.77, "highest_filled_orbital": {"eV": 0.48, "percent_on_the_guest": 10}, "lowest_empty_orbital": {"eV": 0.91, "percent_on_the_guest": 30}}, "-2": {"no_atom_moved_in_this_functional": true, "nearest_atoms_Å": {"Se": [2.48, 2.49, 2.49, 2.49, 2.5, 2.5]}, "guest_off_its_site_Å": 0.02, "largest_move_of_a_host_atom_Å": 0.05, "the_cell's_moment_μB": 5, "moment_on_the_guest_μB": 2.33, "highest_filled_orbital": {"eV": 0.74, "percent_on_the_guest": 22}, "lowest_empty_orbital": {"eV": 1.2, "percent_on_the_guest": 26}}}}, "HSE06": {"moments_and_shares": "Hirshfeld's and Voronoi's, in our DFT code", "nearest_atoms_of_the_replaced_atom_Å": {"Se": [2.51, 2.51, 2.51, 2.51, 2.52, 2.52]}, "by_charge": {"+1": {"nearest_atoms_Å": {"Se": [2.39, 2.39, 2.4, 2.4, 2.44, 2.44]}, "guest_off_its_site_Å": 0.17, "largest_move_of_a_host_atom_Å": 0.2, "the_cell's_moment_μB": 0, "moment_on_the_guest_μB": 1.27, "highest_filled_orbital": {"eV": -0.31, "percent_on_the_guest": 1}, "lowest_empty_orbital": {"eV": 0.52, "percent_on_the_guest": 5}}, "0": {"nearest_atoms_Å": {"Se": [2.42, 2.42, 2.51, 2.51, 2.51, 2.51]}, "guest_off_its_site_Å": 0.07, "largest_move_of_a_host_atom_Å": 0.15, "the_cell's_moment_μB": 1, "moment_on_the_guest_μB": 1.96, "highest_filled_orbital": {"eV": -0.08, "percent_on_the_guest": 12}, "lowest_empty_orbital": {"eV": 0.85, "percent_on_the_guest": 4}}, "-1": {"nearest_atoms_Å": {"Se": [2.37, 2.37, 2.49, 2.49, 2.57, 2.57]}, "guest_off_its_site_Å": 0.07, "largest_move_of_a_host_atom_Å": 0.09, "the_cell's_moment_μB": 4, "moment_on_the_guest_μB": 2.04, "highest_filled_orbital": {"eV": 0.38, "percent_on_the_guest": 5}, "lowest_empty_orbital": {"eV": 1.19, "percent_on_the_guest": 18}}, "-2": {"nearest_atoms_Å": {"Se": [2.51, 2.51, 2.53, 2.53, 2.53, 2.54]}, "guest_off_its_site_Å": 0.03, "largest_move_of_a_host_atom_Å": 0.08, "the_cell's_moment_μB": 5, "moment_on_the_guest_μB": 2.48, "highest_filled_orbital": {"eV": 0.69, "percent_on_the_guest": 5}, "lowest_empty_orbital": {"eV": 1.59, "percent_on_the_guest": 7}}}}, "DD-RSH-CAM": {"moments_and_shares": "Hirshfeld's and Voronoi's, in our DFT code", "nearest_atoms_of_the_replaced_atom_Å": {"Se": [2.51, 2.51, 2.52, 2.52, 2.52, 2.52]}, "by_charge": {"0": {"nearest_atoms_Å": {"Se": [2.54, 2.55, 2.55, 2.55, 2.56, 2.56]}, "guest_off_its_site_Å": 0.11, "largest_move_of_a_host_atom_Å": 0.11, "the_cell's_moment_μB": 1, "moment_on_the_guest_μB": 2.51, "highest_filled_orbital": {"eV": -0.2, "percent_on_the_guest": 3}, "lowest_empty_orbital": {"eV": 0.53, "percent_on_the_guest": 6}}, "-1": {"nearest_atoms_Å": {"Se": [2.54, 2.54, 2.58, 2.58, 2.6, 2.6]}, "guest_off_its_site_Å": 0.01, "largest_move_of_a_host_atom_Å": 0.1, "the_cell's_moment_μB": 4, "moment_on_the_guest_μB": 2.68, "highest_filled_orbital": {"eV": 0.21, "percent_on_the_guest": 6}, "lowest_empty_orbital": {"eV": 1.05, "percent_on_the_guest": 3}}, "-2": {"nearest_atoms_Å": {"Se": [2.54, 2.54, 2.57, 2.57, 2.57, 2.57]}, "guest_off_its_site_Å": 0.03, "largest_move_of_a_host_atom_Å": 0.11, "the_cell's_moment_μB": 5, "moment_on_the_guest_μB": 2.7, "highest_filled_orbital": {"eV": 0.59, "percent_on_the_guest": 3}, "lowest_empty_orbital": {"eV": 1.45, "percent_on_the_guest": 4}}, "-3": {"nearest_atoms_Å": {"Se": [2.55, 2.55, 2.55, 2.55, 2.57, 2.57]}, "guest_off_its_site_Å": 0.06, "largest_move_of_a_host_atom_Å": 0.13, "the_cell's_moment_μB": 4, "moment_on_the_guest_μB": 2.66, "highest_filled_orbital": {"eV": 0.92, "percent_on_the_guest": 2}, "lowest_empty_orbital": {"eV": 1.54, "percent_on_the_guest": 0}}}}}, "structure": {"host": {"relaxed_in": "r²SCAN+rVV10", "relaxed_by": "our DFT code", "cell": {"a": 3.305, "c": 13.093}, "sites": [["Mo", "2c", "1/3", "2/3", 0.25], ["Se", "4f", "1/3", "2/3", 0.6234]], "starting_structure": "a calculated one from the Materials Project"}, "defect_in_r²SCAN+rVV10": {"supercell_vectors_Å": [[9.916, 0.0, 0.0], [4.958, 8.588, 0.0], [0.0, 0.0, 13.093]], "the_16_nearest_atoms_from_the_guest_by_charge_Å": {"+1": [["Se", -0.07, 1.73, -1.61], ["Se", -0.07, 1.73, 1.61], ["Se", 1.48, -1.15, 1.52], ["Se", 1.48, -1.15, -1.52], ["Se", -1.54, -1.11, 1.5], ["Se", -1.54, -1.11, -1.51], ["Mo", 1.59, 2.7, 0.0], ["Mo", -1.74, 2.74, 0.0], ["Mo", 3.27, -0.21, 0.0], ["Mo", -3.39, -0.19, 0.0], ["Mo", 1.58, -3.22, 0.0], ["Mo", -1.68, -3.18, 0.0], ["Se", 3.23, 1.69, 1.65], ["Se", 3.23, 1.69, -1.66], ["Se", -3.34, 1.7, 1.66], ["Se", -3.34, 1.7, -1.67]], "0": [["Se", -0.09, 1.72, 1.62], ["Se", -0.09, 1.71, -1.62], ["Se", 1.47, -1.15, -1.52], ["Se", 1.47, -1.15, 1.52], ["Se", -1.55, -1.11, 1.49], ["Se", -1.55, -1.1, -1.49], ["Mo", 1.57, 2.68, 0.0], ["Mo", -1.76, 2.71, 0.0], ["Mo", 3.28, -0.25, 0.0], ["Mo", -3.43, -0.22, 0.0], ["Mo", 1.56, -3.22, 0.0], ["Mo", -1.69, -3.19, 0.0], ["Se", 3.21, 1.66, 1.65], ["Se", 3.21, 1.66, -1.65], ["Se", -3.36, 1.68, 1.66], ["Se", -3.36, 1.68, -1.66]], "-1": [["Se", -1.54, -0.86, 1.57], ["Se", -1.54, -0.86, -1.57], ["Se", 1.66, -0.9, 1.6], ["Se", 1.66, -0.9, -1.6], ["Se", 0.02, 1.95, 1.61], ["Se", 0.02, 1.95, -1.61], ["Mo", -1.63, -2.86, 0.0], ["Mo", -3.31, 0.06, 0.0], ["Mo", 1.71, -2.86, 0.0], ["Mo", 3.38, 0.04, 0.0], ["Mo", -1.64, 2.96, 0.0], ["Mo", 1.69, 2.96, 0.0], ["Se", 0.04, -3.77, 1.66], ["Se", 0.04, -3.77, -1.66], ["Se", -3.26, 1.97, 1.65], ["Se", -3.26, 1.97, -1.66]], "-2": [["Se", -1.63, -0.94, -1.62], ["Se", -1.63, -0.95, 1.62], ["Se", 1.63, -0.96, -1.62], ["Se", -0.02, 1.89, 1.62], ["Se", 1.64, -0.96, 1.63], ["Se", -0.01, 1.9, -1.63], ["Mo", 1.64, 2.9, 0.0], ["Mo", 3.33, -0.02, 0.0], ["Mo", -1.67, 2.9, 0.0], ["Mo", 1.67, -2.9, 0.0], ["Mo", -3.36, -0.01, 0.0], ["Mo", -1.69, -2.91, 0.0], ["Se", 3.29, 1.9, 1.65], ["Se", 3.29, 1.9, -1.65], ["Se", -3.31, 1.91, 1.65], ["Se", 0.0, -3.82, -1.65]]}}}, "notes": {"on all the methods": ["Charges from +3 to −3 were calculated, in a supercell of 54 atoms whose images lie 9.9 Å apart. There, at one mean-value k-point, away from Γ, VASP relaxed 76 defect structures with PBEsol, and then, with r²SCAN+rVV10, the best at each charge that the defect held. A relaxation stops, often at its first step in the second functional, once it is predicted to gain under 4 meV more in the first or 8 meV in the second (16 after its first step), and that gain is counted. One that runs out of steps may have up to 50 meV left. The size correction (after Kumagai and Oba) uses a static permittivity of 6.8 to 16.4 by axis. That correction takes the crystal as uniform, and served for the search's comparisons of sites, structures and spins in PBEsol and r²SCAN+rVV10, and for relaxation energies. For the formation energies and levels it was then replaced, in each functional and supercell, by a like correction for a Gaussian charge in a stack of dielectric slabs, one for each layer, with 0.6 Å of vacuum between them and the same overall permittivities. That includes a dipole across the nearest gap between layers, whose size was matched to the far atoms' potentials. None of the tests against measurements used the slabs. Of the structures in PBEsol, 32 began from random distortions, at charges of +2, +1, 0, −1, −2 and −3, and three of these came to no usable end. Where PBEsol left other forms near the best there, the lowest few were relaxed in r²SCAN+rVV10 too. That stage found no clearly lower state that is counted. Since the first supercell's size can decide between close structures, one more of them, at a charge of +1, was relaxed in r²SCAN+rVV10 in a larger one too. No clearly lower state came of that.", "Only the nearest neighbours are listed, so longer bonds may be left out.", "Every value leaves out spin–orbit coupling, which in r²SCAN+rVV10 hardly changes the host's gap.", "The host was relaxed with its symmetry kept. On a coarser k-mesh that both codes took, VASP's gap with the supercell's PAW files differs from our DFT code's in HSE06 by −0.001 eV (−0.1%), and in DD-RSH-CAM by +0.014 eV (+1.0%).", "DD-RSH-CAM's share of exact exchange comes from the electronic permittivity in r²SCAN, and wasn't made self-consistent. Fitted to the screening in the random-phase approximation on r²SCAN's bands, its inverse range is 1.35 Å⁻¹.", "The search can still miss a lower structure. In 91 settled defects of a random sample, twelve further random starting structures at each charge that they held lowered the least energy at some Fermi level by over 0.1 eV in 11, in r²SCAN's first supercell. The median of those falls was 0.4 eV (17% of the gap), and the largest 1.9 eV. Counting unstable charges too, 27 of 424 states fell by over 0.1 eV. This record's values include no such further random structures.", "To scale any error here, 0.1 eV is 7.2% of this crystal's gap in HSE06. The tests and other runs of ours that the methods' notes cite mostly used earlier builds of the programs."], "on r²SCAN+rVV10": ["Aligned by the mean electrostatic potential, HSE06's valence-band top lies 0.24 eV below r²SCAN+rVV10's, and its conduction-band bottom 0.18 eV above r²SCAN+rVV10's, whose gap is 0.98 eV with the supercell's settings. Unless it is said below, a deep level stays put while those edges move, so its depth changes by that edge's shift.", "With r²SCAN+rVV10, VASP also relaxed the states that are stable or nearly so in a larger supercell, of 114 atoms whose images lie 14.4 Å apart, and corrected them likewise. That changed their energies by +0.17 eV at +2, +0.27 eV at +1, +0.16 eV at 0, +0.09 eV at −1 and −0.08 eV at −2. In that cell they and the perfect crystal were last relaxed with four k-points in place of one, which by itself changed their energies by up to 0.02 eV, except that a state with a trapped or a widely spread carrier kept one, and takes that change from a state without it. The results include those changes, while the structures and the relaxation that follows a capture are the first cell's. Any other charge takes the change of the nearest one that was repeated. Counting from the valence-band top, the first cell alone gave (+1/0) at 0.41 eV; (0/−1) at 0.71 eV; (−1/−2) at 1.17 eV. A still larger cell might move (+1/0), (−1/−2) and the formation energy by up to as much again, either way.", "At a charge of −1, with four unpaired electrons and 45% of the atoms' spin on one Co, it has 6 Se at 2.37 to 2.53 Å, where Mo had 6 Se at 2.53 Å. At a charge of −2, with five unpaired electrons and 50% of the atoms' spin on one Co, it has 6 Se at 2.49 Å, where Mo had 6 Se at 2.53 Å. At a charge of 0, with one unpaired electron and 60% of the atoms' spin on two Mo and one Co, it has 6 Se at 2.36 to 2.42 Å, where Mo had 6 Se at 2.53 Å. At a charge of +1, it has 6 Se at 2.36 to 2.42 Å, where Mo had 6 Se at 2.53 Å.", "At a charge of −2 the defect can capture a hole from the valence-band top, which frees 1.00 eV. The atoms then move, by 1.2 amu^½ Å in mass-weighted distance, and give 0.10 eV to phonons, so the emission peaks at 0.91 eV. By the forces that set off that motion, the phonons' mean energy is 25 meV, and so the Huang–Rhys factor is 3.9. That makes the band 0.11 eV wide at half its height in the cold, and 0.17 eV at 300 K. The two states' parabolas cross 2.2 eV up, which is the classical barrier to capture without light. Any error in HSE06's gap passes into these energies. Stiff modes rule the phonons' mean energy, so the Huang–Rhys factor is a lower bound. This isn't the light of a transition within Co's own d or f shells, which wasn't calculated. In our tests of an earlier version of this method in GaN, emission peaks were 0.15 to 0.9 eV too low, or 4 to 26% of its gap.", "Each layer's mean position in its plane was held, since in a supercell one defect can make whole layers slide, as it couldn't in a large crystal. Where Co has a partly filled d or f shell, its levels are less sure, since r²SCAN misplaces such a shell. The spin isn't settled, since in the first supercell, with two unpaired electrons the charge of +1 lies only about 0.01 eV higher than with none; and with three unpaired electrons the charge of 0 lies only about 0.02 eV higher than with one; and with two unpaired electrons the charge of −1 lies only about 0.15 eV higher than with four; and with three unpaired electrons the charge of −2 lies only about 0.13 eV higher than with five.", "At a charge of +2 and −3, where it isn't stable, the last carriers may be the band's own, which only so small a cell holds near the defect.", "The chemical potentials rest on energies at 0 K in r²SCAN+rVV10, by our DFT code, of the elements, the host and any competing phases, each relaxed within its symmetry and searched for lower magnetic states in small cells. Those phases were picked from lists of known and predicted crystals by earlier calculations and learned potentials' estimates, so one may have been missed. Unmeasured cells that seem to be only the host with a little of the guest weren't counted.", "The formation energy depends only on the difference between the two chemical potentials, and other pairs may give the same."], "on HSE06": ["Our DFT code then relaxed the perfect cell and 16 of the defect's structures in HSE06, on the same lattice but without dispersion forces. The perfect cell's atoms moved by up to 0.02 Å, which gained 0.16 eV, and the defect's structures were given the same moves beforehand. The valence-band top and the gap of 1.41 eV are HSE06's by our DFT code for the crystal's own cell, whose atoms were relaxed likewise, but on a k-mesh and with its symmetry kept. That widened the gap by 0.02 eV.", "At each structure's end our DFT code searched for a lower electronic state, with the net spin free. The atoms were held in that search, so it can miss a state that is lower only once they have moved. At a charge of +1 the state that counts is that search's, with opposed moments and no net spin, and lies 0.05 eV below the state with two unpaired electrons from which the search began, which is part of its gain on relaxing.", "At a charge of +1 the defect was also relaxed from the structure and spin that it has in DD-RSH-CAM, which gave no clearly lower state that it holds tightly. At a charge of 0 the defect was also relaxed from the structure and spin that it has in DD-RSH-CAM, which gave the state that counts, whose gain on relaxing is from there.", "With r²SCAN+rVV10, VASP also relaxed the states that are stable or nearly so in a larger supercell, of 114 atoms whose images lie 14.4 Å apart, and corrected them likewise. That changed their energies by +0.17 eV at +2, +0.27 eV at +1, +0.16 eV at 0, +0.09 eV at −1 and −0.08 eV at −2. In that cell they and the perfect crystal were last relaxed with four k-points in place of one, which by itself changed their energies by up to 0.02 eV, except that a state with a trapped or a widely spread carrier kept one, and takes that change from a state without it. HSE06 wasn't run in that cell, and its energies at those charges are given the same changes. A still larger cell might move a level by up to as much again, either way. Any other charge takes the change of the nearest one that was repeated.", "As the Fermi level rises through the gap, the defect's charge goes from +1 to 0, then −1, then −2. (+1/0) lies 0.09 eV above the valence-band top and 1.32 eV below the conduction-band bottom. (0/−1) lies 0.49 eV above the valence-band top and 0.92 eV below the conduction-band bottom. (−1/−2) lies 0.77 eV above the valence-band top and 0.65 eV below the conduction-band bottom.", "Counting from the valence-band top, the study from r²SCAN+rVV10's energies, in HSE06's gap of 1.39 eV on r²SCAN's structure, has (+1/0) at 0.30 eV; (0/−1) at 0.65 eV; (−1/−2) at 1.00 eV.", "At a charge of −1, with four unpaired electrons and 47% of the atoms' spin on one Co, it has 6 Se at 2.37 to 2.57 Å, where Mo had 6 Se at 2.51 Å. At a charge of 0, with one unpaired electron and 41% of the atoms' spin on one Co, it has 6 Se at 2.42 to 2.51 Å, where Mo had 6 Se at 2.51 Å. At a charge of −2, with five unpaired electrons and 48% of the atoms' spin on one Co, it has 6 Se at 2.51 to 2.54 Å, where Mo had 6 Se at 2.51 Å. At a charge of +1, it has 6 Se at 2.39 to 2.44 Å, where Mo had 6 Se at 2.51 Å.", "The defect's own relaxation in HSE06 gained 0.04 eV at +2, 0.07 eV at +1, 0.12 eV at 0, 0.06 eV at −1, 0.08 eV at −2 and 0.08 eV at −3.", "At a charge of −2 the defect can capture a hole from the valence-band top, which frees 0.77 eV. The atoms then move, by 1.5 amu^½ Å in mass-weighted distance, and give 0.13 eV to phonons, so the emission peaks at 0.63 eV. By the forces that set off that motion, the phonons' mean energy is 22 meV, and so the Huang–Rhys factor is 6.1. That makes the band 0.13 eV wide at half its height in the cold, and 0.20 eV at 300 K. The two states' parabolas cross 0.75 eV up, which is the classical barrier to capture without light. Any error in HSE06's gap passes into these energies. Stiff modes rule the phonons' mean energy, so the Huang–Rhys factor is a lower bound. This isn't the light of a transition within Co's own d or f shells, which wasn't calculated. This hybrid's light, as it's calculated here, wasn't checked against measurement.", "Each layer's mean position in its plane was held, since in a supercell one defect can make whole layers slide, as it couldn't in a large crystal. Where Co has a partly filled d or f shell, its levels are less sure, since its starting structures and spins come from semilocal functionals, and a hybrid too can misplace such a shell.", "The level (+1/0) lies so near the valence-band top that the charge +1 may not be stable."], "on DD-RSH-CAM": ["Our DFT code then relaxed the perfect cell and 15 of the defect's structures in DD-RSH-CAM, on the same lattice but without dispersion forces. The perfect cell's atoms moved by up to 0.02 Å, which gained 0.14 eV, and the defect's structures were given the same moves beforehand. The valence-band top and the gap of 1.38 eV are DD-RSH-CAM's by our DFT code for the crystal's own cell, whose atoms were relaxed likewise, but on a k-mesh and with its symmetry kept. That widened the gap by 0.02 eV. DD-RSH-CAM's share of exact exchange falls from 100% at short range to 8% at long range, which is the inverse of the crystal's electronic permittivity, and is half way between at 0.4 Å. Where a band edge is made of d levels whose shell isn't full, DD-RSH-CAM's gap can be far too wide: by 1 to 3 eV in the monoxides from MnO to NiO (Liu et al., 2020, J. Phys.: Condens. Matter 32, 015502). In our tests it is 0.7 eV too wide in TiO₂, whose shell is empty, and in LiCoO₂, whose cobalt has no moment, it is 6.5 eV where HSE06 gives 4.2.", "The study in r²SCAN doesn't give −3 as a stable charge. In the hybrid, our test of the orbitals doesn't show the last carriers there to be the band's own. They may still lie largely on the host's atoms, so that charge is less sure.", "At each structure's end our DFT code searched for a lower electronic state, with the net spin free. The atoms were held in that search, so it can miss a state that is lower only once they have moved. At a charge of +1 the state that counts is that search's, with opposed moments and no net spin, and lies 0.23 eV below the state with two unpaired electrons from which the search began, which is part of its gain on relaxing. At a charge of −1 the state that counts is that search's, with four unpaired electrons, and lies 0.20 eV below the state with four unpaired electrons from which the search began, which is part of its gain on relaxing. At a charge of −3 the state that counts is that search's, with four unpaired electrons, and lies 0.08 eV below the state with two unpaired electrons from which the search began, which is part of its gain on relaxing.", "At a charge of 0 the defect was also relaxed from the structure and spin that it has in HSE06, which gave no clearly lower state that it holds tightly.", "With r²SCAN+rVV10, VASP also relaxed the states that are stable or nearly so in a larger supercell, of 114 atoms whose images lie 14.4 Å apart, and corrected them likewise. That changed their energies by +0.17 eV at +2, +0.27 eV at +1, +0.16 eV at 0, +0.09 eV at −1 and −0.08 eV at −2. In that cell they and the perfect crystal were last relaxed with four k-points in place of one, which by itself changed their energies by up to 0.02 eV, except that a state with a trapped or a widely spread carrier kept one, and takes that change from a state without it. DD-RSH-CAM wasn't run in that cell, and its energies at those charges are given the same changes. A still larger cell might move a level by up to as much again, either way. Any other charge takes the change of the nearest one that was repeated.", "As the Fermi level rises through the gap, the defect's charge goes from 0 to −1, then −2, then −3. (0/−1) lies 0.39 eV above the valence-band top and 1.00 eV below the conduction-band bottom. (−1/−2) lies 0.67 eV above the valence-band top and 0.71 eV below the conduction-band bottom. (−2/−3) lies 1.36 eV above the valence-band top and 0.03 eV below the conduction-band bottom. No positive state was found to be stable in the gap (though the crossing (+1/0) lies only 0.03 eV inside the valence band).", "Counting from the valence-band top, the study from r²SCAN+rVV10's energies, in HSE06's gap of 1.4 eV, has (+1/0) at 0.30 eV; (0/−1) at 0.65 eV; (−1/−2) at 1.00 eV. That puts (+1/0) 1.09 eV, (0/−1) 0.74 eV and (−1/−2) 0.39 eV below HSE06's conduction-band bottom.", "At a charge of −1, with four unpaired electrons and 45% of the atoms' spin on one Co, it has 6 Se at 2.54 to 2.60 Å, where Mo had 6 Se at 2.51 Å. At a charge of 0, with one unpaired electron and 42% of the atoms' spin on one Co, it has 6 Se at 2.55 Å, where Mo had 6 Se at 2.51 Å. At a charge of −2, with five unpaired electrons and 49% of the atoms' spin on one Co, it has 6 Se at 2.54 to 2.57 Å, where Mo had 6 Se at 2.51 Å. At a charge of −3, with four unpaired electrons and 44% of the atoms' spin on one Co, it has 6 Se at 2.56 Å, where Mo had 6 Se at 2.51 Å.", "In DD-RSH-CAM some of the charge is in a band at a charge of +2, so that state is left out.", "The defect's own relaxation in DD-RSH-CAM gained 0.69 eV at +1, 0.89 eV at 0, 0.51 eV at −1, 0.25 eV at −2 and 0.84 eV at −3.", "At a charge of −1 the defect can capture an electron from the conduction-band bottom, which frees 0.71 eV. The atoms then move, by 0.9 amu^½ Å in mass-weighted distance, and give 0.03 eV to phonons, so the emission peaks at 0.68 eV. They relax too little within the cell for the phonons' energy to be told from noise, but by a classical estimate the band is 0.10 eV wide at half its height at 300 K. As it came, that energy is 26 meV, for a Huang–Rhys factor of 1.3, which is only for information. The two states' parabolas cross 3.5 eV up, which is the classical barrier to capture without light. Any error in DD-RSH-CAM's gap passes into these energies. This isn't the light of a transition within Co's own d or f shells, which wasn't calculated. With so little relaxation the barrier can't be told from noise either. This hybrid's light, as it's calculated here, wasn't checked against measurement.", "Each layer's mean position in its plane was held, since in a supercell one defect can make whole layers slide, as it couldn't in a large crystal. Where Co has a partly filled d or f shell, its levels are less sure, since its starting structures and spins come from semilocal functionals, and a hybrid too can misplace such a shell. That near the conduction-band bottom, and at so high a charge, (−2/−3) may not lie in the gap at all, given the error of the correction for the cell's size."]}, "run_times": ["HSE06 single point, with a search for lower states, in our DFT code, 2 runs (54 atoms): 476 to 1,340 s each on 8 vCPUs (AMD EPYC).", "HSE06 relaxation, with a search for lower states, in our DFT code, 17 runs (54 atoms): 278 to 6,172 s each on 8 vCPUs (AMD EPYC, Intel Xeon).", "HSE06 band edges of the host in our DFT code, 2 runs (6 atoms): 14 to 16 s each on 16 vCPUs (AMD EPYC, Intel Xeon).", "HSE06 relaxation of the host's own cell in our DFT code (6 atoms): 10 s on 8 vCPUs (AMD EPYC).", "DD-RSH-CAM single point, with a search for lower states, in our DFT code (54 atoms): 1,827 s on 8 vCPUs (Intel Xeon).", "DD-RSH-CAM relaxation, with a search for lower states, in our DFT code, 16 runs (54 atoms): 392 to 21,024 s each on 8 vCPUs (AMD EPYC, Intel Xeon).", "DD-RSH-CAM band edges of the host in our DFT code, 2 runs (6 atoms): 22 to 23 s each on 16 vCPUs (AMD EPYC, Intel Xeon).", "DD-RSH-CAM relaxation of the host's own cell in our DFT code (6 atoms): 13 s on 8 vCPUs (AMD EPYC).", "DD-RSH-CAM single point, with a search for lower states, in our DFT code (54 atoms): 57 s on one H100.", "HSE06 single point of a reference in our DFT code, 2 runs (1 to 2 atoms): 22 to 239 s each on 8 vCPUs (AMD EPYC).", "r²SCAN+rVV10 single point, with a search for lower states, in our DFT code, 5 runs (54 atoms): 128 to 491 s each on 8 vCPUs (AMD EPYC, Intel Xeon).", "r²SCAN+rVV10 single point of a reference in our DFT code, 2 runs (1 to 2 atoms): 8 to 22 s each on 8 vCPUs (AMD EPYC).", "G₀W₀ of the host in our DFT code (6 atoms): 8 s on 16 vCPUs (AMD EPYC).", "G₀W₀ of a doped supercell in our DFT code (54 atoms): 451 s on 16 vCPUs (Intel Xeon)."]}